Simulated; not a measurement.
{"formula": "Na3AsSO3·7H2O", "space_group": "P2_1", "property": "a calculation that gave no result", "of": {"calculation": "Bader's analysis"}, "method": {"name": "Bader's analysis, for the crystal as relaxed in r²SCAN", "program": "dft"}, "notes": ["The remaining notes are on the crystal's structure and ground state.", "The gap in r²SCAN is typically 20 to 30% too narrow, by our tests."], "structure": {"cell": {"a": 6.643, "b": 12.646, "c": 6.913, "beta": 91.45}, "sites": [["Na", "2a", 0.2321, 0, 0.2083], ["Na", "2a", 0.2119, 0.9032, 0.6644], ["Na", "2a", 0.2155, 0.2621, 0.3341], ["H", "2a", 0.0008, 0.3095, 0.6838], ["H", "2a", 0.1216, 0.4144, 0.6528], ["H", "2a", 0.1858, 0.6874, 0.5986], ["H", "2a", 0.1747, 0.1177, 0.6173], ["H", "2a", 0.1909, 0.7022, 0.8253], ["H", "2a", 0.1949, 0.1744, 0.9519], ["H", "2a", 0.3463, 0.5438, 0.5939], ["H", "2a", 0.3164, 0.5141, 0.8168], ["H", "2a", 0.3651, 0.8163, 0.0051], ["H", "2a", 0.4041, 0.098, 0.5693], ["H", "2a", 0.4356, 0.7569, 0.4443], ["H", "2a", 0.4263, 0.1676, 0.0139], ["H", "2a", 0.5365, 0.8688, 0.4019], ["H", "2a", 0.4784, 0.4046, 0.0465], ["As", "2a", 0.1986, 0.6209, 0.2028], ["O", "2a", -0.0071, 0.3807, 0.6227], ["O", "2a", 0.0221, 0.1848, 0.7595], ["O", "2a", 0.1149, 0.7207, 0.7049], ["O", "2a", 0.2655, 0.0802, 0.5275], ["O", "2a", 0.2884, 0.1637, 0.0633], ["O", "2a", 0.3265, 0.6855, 0.0299], ["O", "2a", 0.3382, 0.6307, 0.4131], ["O", "2a", 0.3787, 0.8922, -0.0275], ["O", "2a", 0.3704, 0.4894, 0.6954], ["O", "2a", 0.4928, 0.8215, 0.5038], ["S", "2a", 0.1437, 0.4616, 0.11]], "relaxed_in": "r²SCAN", "starting_structure": "a calculated one from the Materials Project"}, "ground_state": {"method": "r²SCAN", "program": "dft", "energy_above_hull_meV_per_atom": 0, "magnetic_order": "none"}, "notes_on_the_results": {"notes": ["The DFT code has no result, since this run didn't finish."]}, "run_times": {"this_calculation": ["r²SCAN single point with Bader charges, stopped by an error, 3 runs (58 atoms, 64 k-points): 6.8 to 9.8 min each on 16 vCPUs (AMD EPYC), summing to 24 min."]}}